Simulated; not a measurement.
{"series": "Loss of a proton from Mg(II) with 1 × L, at a net charge of −1", "what_changes": "the ligand L", "about": "These values are gathered from the members' own records, and the series may have further members that aren't given here. A pair of members is compared in the methods that have both. The methods disagree on it if two put it in opposite orders, each by more than any stated margin, and it's otherwise too close to tell if one is within that margin. Signs are counted likewise. A percentage is null where the mean size is within the margin. Agreement between methods doesn't show that they're right.", "quantities": [{"quantity": "pKa, with 12 outer waters", "methods_and_checks": ["Single points in def2-TZVPD and SMD water, with any CCSD(T) in a local approximation (DLPNO) and near its basis limit, on B3LYP-D4's structures and vibrations of the lowest forms that a learned potential proposed, at 25 °C. Any CCSD(T) has ωB97M-V's outer waters. All methods share their arrangements, which scatter by about 6 kJ/mol a solute, so small differences between members may be chance. Against 183 pKa values of complexes and oxoacids that were measured, or follow from measured constants, ωB97M-V's values with 12 outer waters were 1.6 powers of ten off on average (26% of their mean size), with a mean error of −0.3. The other methods' average misses were: PBE0-D3(BJ) 2.2, r²SCAN-D4 2.6, CCSD(T) 2.1 (on 81). Between like-charged cases that differ only in the ion or the ligand, the 1548 changes were off by 55% of their measured mean size, and 90% of the 1221 of a power of ten or more had the right sign. Within one oxidation state, the 563 changes were off by 80% of their measured mean size, and 85% of the 362 of a power of ten or more had the right sign. The check of ωB97M-V, whose marks were 2 powers of ten, 50% and 85%, was missed. "], "members": [{"member": "1-hydroxyethane-1,1-diphosphonate", "note": "[Mg(C₂H₅O₇P₂)(H₂O)₄]⁻ ⇌ [Mg(C₂H₄O₇P₂)(H₂O)₄]²⁻ + H⁺.", "ωB97M-V": 7.9, "PBE0-D3(BJ)": 6.2, "r²SCAN-D4": 5.5}, {"member": "citrate", "note": "[Mg(C₆H₅O₇)(H₂O)₃]⁻ ⇌ [Mg(C₆H₅O₇)(OH)(H₂O)₂]²⁻ + H⁺.", "ωB97M-V": 12.9, "PBE0-D3(BJ)": 12.5, "r²SCAN-D4": 11.9}], "agreement": {"margin": 0.5, "all methods": {"on_each_member's_sign": {"agree": 2, "disagree": 0}, "on_each_pair's_order": {"agree": 1, "disagree": 0}}, "PBE0-D3(BJ) against ωB97M-V": {"on_each_member's_sign": {"agree": 2, "disagree": 0}, "on_each_pair's_order": {"agree": 1, "disagree": 0}, "mean_difference": -1.05, "mean_absolute_difference_as_percent_of_the_mean_size": 10.1, "mean_absolute_difference_in_changes_between_members_as_percent_of_their_mean_size": 26.0}, "r²SCAN-D4 against ωB97M-V": {"on_each_member's_sign": {"agree": 2, "disagree": 0}, "on_each_pair's_order": {"agree": 1, "disagree": 0}, "mean_difference": -1.7, "mean_absolute_difference_as_percent_of_the_mean_size": 16.3, "mean_absolute_difference_in_changes_between_members_as_percent_of_their_mean_size": 28.0}}}, {"quantity": "pKa, with no outer waters", "methods_and_checks": ["Single points in def2-TZVPD and SMD water, with any CCSD(T) in a local approximation (DLPNO) and near its basis limit, on B3LYP-D4's structures and vibrations of the lowest forms that a learned potential proposed, at 25 °C. Each species' form was chosen by ωB97M-V, allowing for outer waters, and so needn't be its lowest without them, or in another method. Against 184 pKa values of complexes and oxoacids that were measured, or follow from measured constants, ωB97M-V's values with no outer waters were 3.7 powers of ten off on average (61% of their mean size), with a mean error of −1.6. The other methods' average misses were: PBE0-D3(BJ) 3.7, r²SCAN-D4 3.6, LC-ωPBE-D3(BJ) 3.8, CCSD(T) 4.3 (on 98). Between like-charged cases that differ only in the ion or the ligand, the 1583 changes were off by 91% of their measured mean size, and 87% of the 1256 of a power of ten or more had the right sign. Within one oxidation state, the 564 changes were off by 118% of their measured mean size, and 85% of the 363 of a power of ten or more had the right sign. The check of ωB97M-V, whose marks were 2 powers of ten, 50% and 85%, was missed. "], "members": [{"member": "1-hydroxyethane-1,1-diphosphonate", "note": "[Mg(C₂H₅O₇P₂)(H₂O)₄]⁻ ⇌ [Mg(C₂H₄O₇P₂)(H₂O)₄]²⁻ + H⁺.", "ωB97M-V": 9.4, "PBE0-D3(BJ)": 12.2, "r²SCAN-D4": 10.8, "LC-ωPBE-D3(BJ)": 12.0}, {"member": "citrate", "note": "[Mg(C₆H₅O₇)(H₂O)₃]⁻ ⇌ [Mg(C₆H₅O₇)(OH)(H₂O)₂]²⁻ + H⁺.", "ωB97M-V": 13.2, "PBE0-D3(BJ)": 16.3, "r²SCAN-D4": 14.9, "LC-ωPBE-D3(BJ)": 16.2}], "agreement": {"margin": 0.5, "all methods": {"on_each_member's_sign": {"agree": 2, "disagree": 0}, "on_each_pair's_order": {"agree": 1, "disagree": 0}}, "PBE0-D3(BJ) against ωB97M-V": {"on_each_member's_sign": {"agree": 2, "disagree": 0}, "on_each_pair's_order": {"agree": 1, "disagree": 0}, "mean_difference": 2.95, "mean_absolute_difference_as_percent_of_the_mean_size": 26.1, "mean_absolute_difference_in_changes_between_members_as_percent_of_their_mean_size": 7.9}, "r²SCAN-D4 against ωB97M-V": {"on_each_member's_sign": {"agree": 2, "disagree": 0}, "on_each_pair's_order": {"agree": 1, "disagree": 0}, "mean_difference": 1.55, "mean_absolute_difference_as_percent_of_the_mean_size": 13.7, "mean_absolute_difference_in_changes_between_members_as_percent_of_their_mean_size": 7.9}, "LC-ωPBE-D3(BJ) against ωB97M-V": {"on_each_member's_sign": {"agree": 2, "disagree": 0}, "on_each_pair's_order": {"agree": 1, "disagree": 0}, "mean_difference": 2.8, "mean_absolute_difference_as_percent_of_the_mean_size": 24.8, "mean_absolute_difference_in_changes_between_members_as_percent_of_their_mean_size": 10.5}}}]}